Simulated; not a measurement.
{"formula": "Rb2OsBr5Cl", "space_group": "I4mm", "property": "effective masses", "method": {"name": "r²SCAN+rVV10 without spin–orbit coupling or phonons, as the bare bands' conductivity masses, averaged over each edge's carriers at 300 K", "program": "The DFT code and BoltzTraP2 26.3.1"}, "notes": ["A carrier's mass is the harmonic mean over directions.", "The distance to the next band is the least at one k-point, among the states within 0.1 eV of the edge.", "The moments are held in their order, which a real crystal may have lost at 300 K. Another order, even of nearly the same energy, can halve or double a heavy mass.", "Values are capped at 50 mₑ. A heavier mass is only rough, and the interpolation's noise can make it far too light.", "The remaining notes are on the crystal's structure and ground state.", "Without a U, the gap in r²SCAN+rVV10 of a compound with moments on an open d shell can be several times too narrow.", "With spin–orbit coupling a gap in r²SCAN+rVV10 is usually too narrow, so it needn't be nearer the real one than the gap without.", "The magnetic orders were compared without spin–orbit coupling, which is strong on Os, and can change which is lowest.", "r²SCAN+rVV10 can choose the wrong magnetic order, or give one to a crystal that really has none."], "caution": "Some of these results are doubtful; see the notes after them.", "values": {"electron_mass_mₑ": 8.7, "electron_masses_by_direction_mₑ": {"in the ab plane": 12, "along c": 5.6}, "electron_density_of_states_mass_mₑ": 8.5, "effective_density_of_conduction_states_at_300_K_per_cm3": 6.2e+20, "distance_to_the_next_conduction_band_of_its_spin_eV": 0.0, "hole_mass_mₑ": 2.1, "hole_masses_by_direction_mₑ": {"in the ab plane": 1.4, "along c": "over 50"}, "hole_density_of_states_mass_mₑ": 3.2, "effective_density_of_valence_states_at_300_K_per_cm3": 1.4e+20, "distance_to_the_next_valence_band_of_its_spin_eV": 0.43}, "structure": {"cell": {"a": 7.46, "c": 9.812}, "sites": [["Rb", "4b", 0, 0.5, 0], ["Os", "2a", 0, 0, 0.2508], ["Br", "2a", 0, 0, 0.0008], ["Br", "8c", 0.238, 0.238, 0.25], ["Cl", "2a", 0, 0, 0.4866]], "relaxed_in": "r²SCAN+rVV10", "starting_structure": "a calculated one from the Alexandria database"}, "ground_state": {"method": "r²SCAN+rVV10", "program": "dft", "energy_above_hull_meV_per_atom": 0, "magnetic_order": "antiferromagnetic"}, "notes_on_the_results": {"notes": ["Spin–orbit coupling, which is left out, takes much of r²SCAN+rVV10's gap, so the real masses may be far from these, and even several times lighter.", "Holes: 1.39 mₑ in the ab plane and 7500 along c, with a harmonic mean of 2.09. Their density-of-states mass, with all bands and valleys, is 3.20 mₑ. At the edge's own wavevector, the next band of its spin lies 0.44 eV lower. Among the states within 0.1 eV of the edge, that vertical distance falls to about 0.43 eV.", "The gap of these bands, 0.33 eV, is well under HSE06's, 1.43, so their edges may be other states than the real ones, or have other shapes.", "The magnetic cell is twice as large as the crystal's primitive cell. That folds the bands, so the next band can be the same one, brought from another wavevector.", "The remaining notes are on the crystal's structure and ground state.", "By the formula's charges, its Os has four 5d electrons, and in an octahedron spin–orbit coupling usually leaves such an ion with no moment (J = 0). So the real crystal may well have no moments on Os, and no order of them. In our tests K₂OsBr₆ and Ba₂YIrO₆ kept their moments even with the coupling, though both are really non-magnetic (Warzanowski et al., doi:10.1103/PhysRevB.108.125120, 2023; and Hammerath et al., arXiv:1707.06027, 2017)."], "on_the_method": {"known_error": "We have no test on magnets or on bands as narrow as its electrons', whose masses depend strongly on the functional, and whose real carriers often hop as small polarons."}}, "run_times": {"this_property": ["r²SCAN+rVV10 single point with band energies, 6 runs (18 atoms, 192 k-points, spin-polarised): from 13 s (bands at 1 k-point) to 3.4 min (bands at 320 k-points) on 16 vCPUs, summing to 8.8 min.", "BoltzTraP2, band interpolation and Boltzmann transport (18 atoms, 8 bands, 139 irreducible k-points): 3 s on 4 vCPUs (Intel Xeon).", "Together these used 2.4 vCPU-hours."]}}